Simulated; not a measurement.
{"formula": "SrGa2O4", "space_group": "P2_1/c", "property": "relaxed structure and ground state", "method": {"name": "PBE", "program": "dft", "in_general": "The crystal is relaxed with density functional theory in a plane-wave PAW code, using PBE, a GGA functional, with spin. DFT starts from a learned potential's guess (PET-MAD or PET-OMat) where that lies near the starting structure, and from the starting structure too where the guess goes far. A few collinear magnetic orders are tried wherever a moment survives, and the relaxation keeps the starting symmetry unless such an order lowers it. All this is at 0 K, for perfectly ordered crystals, without zero-point energy, spin–orbit coupling, a Hubbard U or long-range dispersion forces."}, "values": {"volume_Å3_per_atom": 14.9, "density_g_per_cm3": 4.63, "formation_energy_eV_per_atom": -2.218, "band_gap_eV": 3.08, "least_direct_gap_eV": 3.08, "magnetic_order": "none"}, "structure": {"cell": {"a": 8.479, "b": 9.112, "c": 10.827, "beta": 94.07}, "sites": [["Sr", "4e", 0.0017, 0.2138, 0.3695], ["Sr", "4e", 0.4654, 0.7398, 0.1486], ["Ga", "4e", 0.1782, 0.0581, 0.1393], ["Ga", "4e", 0.2204, 0.5636, 0.3697], ["Ga", "4e", 0.2947, 0.1067, 0.6196], ["Ga", "4e", 0.3046, 0.5947, 0.8892], ["O", "4e", 0.0203, 0.0114, 0.8213], ["O", "4e", 0.1523, 0.2452, 0.0737], ["O", "4e", 0.2176, 0.5664, 0.0416], ["O", "4e", 0.2285, 0.7482, 0.2918], ["O", "4e", 0.2617, 0.5839, 0.5395], ["O", "4e", 0.2829, 0.0796, 0.2981], ["O", "4e", 0.3502, 0.0611, 0.7858], ["O", "4e", 0.4901, 0.161, 0.5656]], "relaxed_in": "PBE", "starting_structure": "a calculated one from the Materials Project", "before_relaxation": {"space_group": "P2_1/c", "cell": {"a": 8.396, "b": 9.012, "c": 10.71, "beta": 94}, "sites": [["Sr", "4e", 0.0044, 0.2119, 0.3685], ["Sr", "4e", 0.4641, 0.7375, 0.1508], ["Ga", "4e", 0.1777, 0.056, 0.1397], ["Ga", "4e", 0.2207, 0.5647, 0.3697], ["Ga", "4e", 0.2938, 0.1075, 0.6202], ["Ga", "4e", 0.3044, 0.5945, 0.8899], ["O", "4e", 0.0214, 0.0114, 0.8202], ["O", "4e", 0.1514, 0.244, 0.0754], ["O", "4e", 0.2165, 0.5652, 0.0418], ["O", "4e", 0.2265, 0.7496, 0.2922], ["O", "4e", 0.2607, 0.5858, 0.5396], ["O", "4e", 0.2828, 0.0796, 0.2981], ["O", "4e", 0.3519, 0.0588, 0.7857], ["O", "4e", 0.49, 0.1609, 0.5663]]}}, "notes_on_the_results": {"notes": ["Relaxed SrGa₂O₄: space group P2_1/c, 56 atoms in the primitive cell, 14.90 Å³ per atom, 4.63 g/cm³", "Neighbours: Sr1 has 7 O at 2.50 to 3.11 Å [2 more O at 3.54 to 3.59 Å]. Sr2 has 8 O (6 at 2.47 to 2.81 and 2 at 3.22 to 3.30 Å) and 4 Ga at 3.31 to 3.48 Å [2 more O at 3.77 to 3.87 Å]. Ga1, Ga2, Ga3 and Ga4 have 4 O at 1.85 to 1.89 Å [GaO₄ tetrahedron, angles 100 to 122°]. O1, O5 and O8 have 2 Ga at 1.86 to 1.88 Å (117 to 132° apart) and 2 Sr (1 at 2.48 to 2.58 and 1 at 2.91 to 3.22 Å). O2 has 2 Ga at 1.85 and 1.86 Å (121° apart) and 1 Sr at 2.50 Å. O3, O4 and O6 have 2 Ga at 1.87 to 1.89 Å (111 to 117° apart) and 2 Sr at 2.54 to 2.84 Å. O7 has 2 Ga at 1.86 and 1.87 Å (119° apart) and 2 Sr at 2.47 and 3.30 Å. The shortest Ga–Ga distance is 3.10 Å and Sr–Sr 3.96 Å.", "Formation energy: −2.218 eV per atom, from fcc Sr (space group Fm-3m), α-Ga (space group Cmce) and O₂ molecules.", "Magnetism: no moments survive from a start with parallel spins.", "Band gap (PBE): 3.08 eV, direct, at Γ."]}, "run_times": {"this_calculation": ["The learned potential PET-MAD, first guess at the structure, which DFT may not use (56 atoms): 24 s on 4 vCPUs (Intel Xeon).", "PBE single point, 2 runs (56 atoms): 15 s (54 k-points) and 16 s (12 k-points, spin-polarised) on 16 vCPUs (AMD EPYC).", "PBE relaxation (56 atoms, 12 k-points, 5 steps): 17 s on 16 vCPUs (AMD EPYC).", "PBE single point with band energies, 2 runs (56 atoms, 12 k-points): 9 s (bands at 5 k-points) and 26 s (bands at 59 k-points) on 16 vCPUs (AMD EPYC).", "Together these used 24 vCPU-minutes."]}}